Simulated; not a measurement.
{"material": "amorphous Hf₀.₅Y₀.₅O₁.₅N₀.₁₇ on 4H-SiC", "family": "amorphous insulators on GaN and silicon carbide", "design": {"channel": "4H-SiC", "host": "Y", "guest": "Hf", "share": 0.5, "nitrogen": 0.1}, "what": "one periodic stack of amorphous Hf₀.₅Y₀.₅O₁.₅N₀.₁₇ and 4H-SiC(0001), with two interfaces", "formula": "Hf17Y17C120H24N7O61Si120", "method": "Quenched from the melt with the learned potential PET-MAD, and partly relaxed in r²SCAN with the channel's inner planes held. The barriers use this stack's line-up, HSE06 edges for the channel, and dielectric-dependent PBE0 edges for the vibrating glass. The channel is two mirrored halves, whose backs are capped with hydrogen and face each other across a gap.", "check_against_measurements": {"summary": "Barriers for holes were compared with 18 photoemission values from three groups, mostly of simple oxides on GaN. A change of insulator within one group's values was 0.63 eV off, against 1.03 eV for predicting no change, but among the metal oxides alone it was hardly better than predicting no change. Barriers for electrons failed the same check (1.6 eV off, no better than no change), and oxynitrides, the interface's own dipole and the other properties are unchecked.", "properties": {"barrier for holes": {"bar": "missed, with an error in a change of 0.63 eV, where 0.5 was allowed and predicting no change gives 1.03", "least_change_taken_as_resolved": "0.65 eV"}}, "failed": {"barrier for electrons": "an error in a change of 1.63 eV, against a bar of 0.50 and 1.60 for predicting no change"}}, "known_limit": "Against 12 measured cases on GaN and SiC, ten of this method's conduction edges were within about 0.8 eV, as often high as low. MgO's was about 3 eV too low, and that of an oxide of Al and Ti 1.5 eV too high. So a change in the barrier for electrons between insulators was no better than predicting none.", "caveats": ["By our own rule, a cell is partly crystallised if its cations' strongest Bragg peak is over half a perfect crystal's. Glassy ones have 0.15 to 0.4 of it, and some lie between.", "The hybrid's gaps of these glasses can miss those of real films by about 2 eV either way. Silica's is 9.9 eV against a measured 8.9 (Afanas'ev and Stesmans, 2000), and MgO's barriers on GaN are 2.3 eV for holes and 0.1 for electrons, against a measured 1.2 and 2.8 (Supardan and colleagues, 2019)."], "against_photoemission": "This very pair wasn't compared. In the check's Al₂Hf₂O₇ on 4H-SiC, the insulator's conduction edge over the channel's valence edge is 0.24 eV below one group's measured value, and the barrier for holes is 1.01 eV above one group's measured value. In the check's HfO₂ on 4H-SiC, the insulator's conduction edge over the channel's valence edge is 0.23 eV above one group's measured value, and the barrier for holes is 0.57 eV above one group's measured value. Nitrogen moves the valence edge, and this design may miss by another amount.", "quench_ps": 13.8, "partly_crystallised": false, "strongest_bragg_peak_of_the_cations": 0.417, "barriers_ev": {"electrons": 0.645, "holes": 1.207}, "r2scan_gap_at_one_k_point_ev": 2.365, "largest_force_left_ev_angstrom": 0.069, "structure_from_learned_potential": {"lattice_angstrom": [[9.228, 5.328, 0.0], [-9.228, 5.328, 0.0], [0.0, 0.0, 44.206]], "sites_fractional": [["Si", 0.0011, 0.5056, 0.62], ["Si", 0.1625, 0.8385, 0.62], ["Si", 0.004, 0.0102, 0.6208], ["Si", 0.1688, 0.3397, 0.6188], ["Si", 0.3361, 0.6751, 0.6221], ["Si", 0.3363, 0.1695, 0.6195], ["Si", 0.4998, 0.5057, 0.6187], ["Si", 0.6725, 0.8467, 0.6205], ["Si", 0.5037, 0.0073, 0.6203], ["Si", 0.6671, 0.3402, 0.6212], ["Si", 0.83, 0.6678, 0.6205], ["Si", 0.8399, 0.1775, 0.6203], ["C", 0.1693, 0.6734, 0.6067], ["C", 0.3345, 0.0023, 0.606], ["C", 0.1704, 0.1717, 0.6057], ["C", 0.3349, 0.5081, 0.6062], ["C", 0.5026, 0.8398, 0.6065], ["C", 0.5013, 0.3388, 0.6056], ["C", 0.6663, 0.6741, 0.6065], ["C", 0.838, 0.0094, 0.6061], ["C", 0.6698, 0.1737, 0.6068], ["C", 0.8327, 0.5035, 0.6058], ["C", 0.9968, 0.8383, 0.6063], ["C", 0.0026, 0.3396, 0.6051], ["Si", 0.1674, 0.6679, 0.5635], ["Si", 0.3335, 1.0, 0.5631], ["Si", 0.1671, 0.167, 0.563], ["Si", 0.3335, 0.5018, 0.563], ["Si", 0.5001, 0.8342, 0.5634], ["Si", 0.5004, 0.3343, 0.5629], ["Si", 0.6667, 0.6681, 0.5632], ["Si", 0.8342, 0.0016, 0.5631], ["Si", 0.6674, 0.1681, 0.5634], ["Si", 0.8329, 0.5003, 0.5632], ["Si", 0.9992, 0.8341, 0.5633], ["Si", 0.9999, 0.334, 0.5628], ["C", 0.1667, 0.5, 0.5488], ["C", 0.3333, 0.8333, 0.5488], ["C", 0.1667, 1.0, 0.5488], ["C", 0.3333, 0.3333, 0.5488], ["C", 0.5, 0.6667, 0.5488], ["C", 0.5, 0.1667, 0.5488], ["C", 0.6667, 0.5, 0.5488], ["C", 0.8333, 0.8333, 0.5488], ["C", 0.6667, 1.0, 0.5488], ["C", 0.8333, 0.3333, 0.5488], ["C", 0.0, 0.6667, 0.5488], ["C", 0.0, 0.1667, 0.5488], ["Si", 0.1667, 0.5, 0.506], ["Si", 0.3333, 0.8333, 0.506], ["Si", 0.1667, 1.0, 0.506], ["Si", 0.3333, 0.3333, 0.506], ["Si", 0.5, 0.6667, 0.506], ["Si", 0.5, 0.1667, 0.506], ["Si", 0.6667, 0.5, 0.506], ["Si", 0.8333, 0.8333, 0.506], ["Si", 0.6667, 1.0, 0.506], ["Si", 0.8333, 0.3333, 0.506], ["Si", 0.0, 0.6667, 0.506], ["Si", 0.0, 0.1667, 0.506], ["C", 0.1667, 0.6667, 0.4917], ["C", 0.3333, 0.0, 0.4917], ["C", 0.1667, 0.1667, 0.4917], ["C", 0.3333, 0.5, 0.4917], ["C", 0.5, 0.8333, 0.4917], ["C", 0.5, 0.3333, 0.4917], ["C", 0.6667, 0.6667, 0.4917], ["C", 0.8333, 0.0, 0.4917], ["C", 0.6667, 0.1667, 0.4917], ["C", 0.8333, 0.5, 0.4917], ["C", 0.0, 0.8333, 0.4917], ["C", 0.0, 0.3333, 0.4917], ["Si", 0.1667, 0.6667, 0.449], ["Si", 0.3333, 0.0, 0.449], ["Si", 0.1667, 0.1667, 0.449], ["Si", 0.3333, 0.5, 0.449], ["Si", 0.5, 0.8333, 0.449], ["Si", 0.5, 0.3333, 0.449], ["Si", 0.6667, 0.6667, 0.449], ["Si", 0.8333, 0.0, 0.449], ["Si", 0.6667, 0.1667, 0.449], ["Si", 0.8333, 0.5, 0.449], ["Si", 0.0, 0.8333, 0.449], ["Si", 0.0, 0.3333, 0.449], ["C", 1.0, 0.5, 0.4349], ["C", 0.1667, 0.8333, 0.4349], ["C", 0.0, 0.0, 0.4349], ["C", 0.1667, 0.3333, 0.4349], ["C", 0.3333, 0.6667, 0.4349], ["C", 0.3333, 0.1667, 0.4349], ["C", 0.5, 0.5, 0.4349], ["C", 0.6667, 0.8333, 0.4349], ["C", 0.5, 1.0, 0.4349], ["C", 0.6667, 0.3333, 0.4349], ["C", 0.8333, 0.6667, 0.4349], ["C", 0.8333, 0.1667, 0.4349], ["Si", 1.0, 0.5, 0.3921], ["Si", 0.1667, 0.8333, 0.3921], ["Si", 0.0, 0.0, 0.3921], ["Si", 0.1667, 0.3333, 0.3921], ["Si", 0.3333, 0.6667, 0.3921], ["Si", 0.3333, 0.1667, 0.3921], ["Si", 0.5, 0.5, 0.3921], ["Si", 0.6667, 0.8333, 0.3921], ["Si", 0.5, 1.0, 0.3921], ["Si", 0.6667, 0.3333, 0.3921], ["Si", 0.8333, 0.6667, 0.3921], ["Si", 0.8333, 0.1667, 0.3921], ["C", 0.1667, 0.6667, 0.3778], ["C", 0.3333, 0.0, 0.3778], ["C", 0.1667, 0.1667, 0.3778], ["C", 0.3333, 0.5, 0.3778], ["C", 0.5, 0.8333, 0.3778], ["C", 0.5, 0.3333, 0.3778], ["C", 0.6667, 0.6667, 0.3778], ["C", 0.8333, 0.0, 0.3778], ["C", 0.6667, 0.1667, 0.3778], ["C", 0.8333, 0.5, 0.3778], ["C", 0.0, 0.8333, 0.3778], ["C", 0.0, 0.3333, 0.3778], ["H", 0.1667, 0.6667, 0.3536], ["H", 0.3333, 0.0, 0.3536], ["H", 0.1667, 0.1667, 0.3536], ["H", 0.3333, 0.5, 0.3536], ["H", 0.5, 0.8333, 0.3536], ["H", 0.5, 0.3333, 0.3536], ["H", 0.6667, 0.6667, 0.3536], ["H", 0.8333, 0.0, 0.3536], ["H", 0.6667, 0.1667, 0.3536], ["H", 0.8333, 0.5, 0.3536], ["H", 0.0, 0.8333, 0.3536], ["H", 0.0, 0.3333, 0.3536], ["Si", 0.9953, 0.4939, 0.9993], ["Si", 0.1631, 0.8301, 0.0018], ["Si", 0.9936, 0.9893, 0.0008], ["Si", 0.1656, 0.3264, 0.9997], ["Si", 0.3269, 0.6595, 0.9987], ["Si", 0.329, 0.1604, 0.9996], ["Si", 0.4949, 0.4968, 0.9992], ["Si", 0.6635, 0.8311, 0.0001], ["Si", 0.499, 0.9983, 0.0002], ["Si", 0.6618, 0.332, 0.9991], ["Si", 0.8292, 0.6589, 0.0027], ["Si", 0.8296, 0.1623, 0.9988], ["C", 0.1624, 0.6613, 0.0136], ["C", 0.3325, 0.9969, 0.0145], ["C", 0.1623, 0.1588, 0.0141], ["C", 0.3294, 0.4969, 0.0139], ["C", 0.4953, 0.8287, 0.0133], ["C", 0.4953, 0.3295, 0.0137], ["C", 0.663, 0.6644, 0.0141], ["C", 0.8299, 0.9975, 0.014], ["C", 0.6649, 0.1652, 0.013], ["C", 0.8301, 0.493, 0.0148], ["C", 0.9963, 0.8267, 0.0158], ["C", 0.997, 0.3282, 0.0131], ["Si", 0.1658, 0.6652, 0.0568], ["Si", 0.3337, 0.0, 0.0572], ["Si", 0.1662, 0.1655, 0.0568], ["Si", 0.3327, 0.4997, 0.0567], ["Si", 0.4989, 0.8322, 0.0567], ["Si", 0.4991, 0.3327, 0.0566], ["Si", 0.6657, 0.6663, 0.057], ["Si", 0.8329, 0.0001, 0.0569], ["Si", 0.6665, 0.1667, 0.0566], ["Si", 0.8329, 0.4984, 0.0572], ["Si", 0.9996, 0.8324, 0.0578], ["Si", 0.9993, 0.3323, 0.0565], ["C", 0.1667, 0.5, 0.0711], ["C", 0.3333, 0.8333, 0.0711], ["C", 0.1667, 1.0, 0.0711], ["C", 0.3333, 0.3333, 0.0711], ["C", 0.5, 0.6667, 0.0711], ["C", 0.5, 0.1667, 0.0711], ["C", 0.6667, 0.5, 0.0711], ["C", 0.8333, 0.8333, 0.0711], ["C", 0.6667, 1.0, 0.0711], ["C", 0.8333, 0.3333, 0.0711], ["C", 0.0, 0.6667, 0.0711], ["C", 0.0, 0.1667, 0.0711], ["Si", 0.1667, 0.5, 0.1139], ["Si", 0.3333, 0.8333, 0.1139], ["Si", 0.1667, 1.0, 0.1139], ["Si", 0.3333, 0.3333, 0.1139], ["Si", 0.5, 0.6667, 0.1139], ["Si", 0.5, 0.1667, 0.1139], ["Si", 0.6667, 0.5, 0.1139], ["Si", 0.8333, 0.8333, 0.1139], ["Si", 0.6667, 1.0, 0.1139], ["Si", 0.8333, 0.3333, 0.1139], ["Si", 0.0, 0.6667, 0.1139], ["Si", 0.0, 0.1667, 0.1139], ["C", 0.1667, 0.6667, 0.1282], ["C", 0.3333, 0.0, 0.1282], ["C", 0.1667, 0.1667, 0.1282], ["C", 0.3333, 0.5, 0.1282], ["C", 0.5, 0.8333, 0.1282], ["C", 0.5, 0.3333, 0.1282], ["C", 0.6667, 0.6667, 0.1282], ["C", 0.8333, 0.0, 0.1282], ["C", 0.6667, 0.1667, 0.1282], ["C", 0.8333, 0.5, 0.1282], ["C", 0.0, 0.8333, 0.1282], ["C", 0.0, 0.3333, 0.1282], ["Si", 0.1667, 0.6667, 0.1709], ["Si", 0.3333, 0.0, 0.1709], ["Si", 0.1667, 0.1667, 0.1709], ["Si", 0.3333, 0.5, 0.1709], ["Si", 0.5, 0.8333, 0.1709], ["Si", 0.5, 0.3333, 0.1709], ["Si", 0.6667, 0.6667, 0.1709], ["Si", 0.8333, 0.0, 0.1709], ["Si", 0.6667, 0.1667, 0.1709], ["Si", 0.8333, 0.5, 0.1709], ["Si", 0.0, 0.8333, 0.1709], ["Si", 0.0, 0.3333, 0.1709], ["C", 1.0, 0.5, 0.185], ["C", 0.1667, 0.8333, 0.185], ["C", 0.0, 0.0, 0.185], ["C", 0.1667, 0.3333, 0.185], ["C", 0.3333, 0.6667, 0.185], ["C", 0.3333, 0.1667, 0.185], ["C", 0.5, 0.5, 0.185], ["C", 0.6667, 0.8333, 0.185], ["C", 0.5, 1.0, 0.185], ["C", 0.6667, 0.3333, 0.185], ["C", 0.8333, 0.6667, 0.185], ["C", 0.8333, 0.1667, 0.185], ["Si", 1.0, 0.5, 0.2278], ["Si", 0.1667, 0.8333, 0.2278], ["Si", 0.0, 0.0, 0.2278], ["Si", 0.1667, 0.3333, 0.2278], ["Si", 0.3333, 0.6667, 0.2278], ["Si", 0.3333, 0.1667, 0.2278], ["Si", 0.5, 0.5, 0.2278], ["Si", 0.6667, 0.8333, 0.2278], ["Si", 0.5, 1.0, 0.2278], ["Si", 0.6667, 0.3333, 0.2278], ["Si", 0.8333, 0.6667, 0.2278], ["Si", 0.8333, 0.1667, 0.2278], ["C", 0.1667, 0.6667, 0.2421], ["C", 0.3333, 0.0, 0.2421], ["C", 0.1667, 0.1667, 0.2421], ["C", 0.3333, 0.5, 0.2421], ["C", 0.5, 0.8333, 0.2421], ["C", 0.5, 0.3333, 0.2421], ["C", 0.6667, 0.6667, 0.2421], ["C", 0.8333, 0.0, 0.2421], ["C", 0.6667, 0.1667, 0.2421], ["C", 0.8333, 0.5, 0.2421], ["C", 0.0, 0.8333, 0.2421], ["C", 0.0, 0.3333, 0.2421], ["H", 0.1667, 0.6667, 0.2663], ["H", 0.3333, 0.0, 0.2663], ["H", 0.1667, 0.1667, 0.2663], ["H", 0.3333, 0.5, 0.2663], ["H", 0.5, 0.8333, 0.2663], ["H", 0.5, 0.3333, 0.2663], ["H", 0.6667, 0.6667, 0.2663], ["H", 0.8333, 0.0, 0.2663], ["H", 0.6667, 0.1667, 0.2663], ["H", 0.8333, 0.5, 0.2663], ["H", 0.0, 0.8333, 0.2663], ["H", 0.0, 0.3333, 0.2663], ["Y", 0.9521, 0.8266, 0.687], ["O", 0.7742, 0.4603, 0.7682], ["Y", 0.5386, 0.6947, 0.6879], ["O", 0.619, 0.6673, 0.9123], ["O", 0.201, 0.024, 0.785], ["O", 0.2926, 0.7026, 0.866], ["Hf", 0.6062, 0.7563, 0.8058], ["O", 0.2616, 0.1817, 0.9022], ["O", 0.8557, 0.0526, 0.7104], ["O", 0.4533, 0.8345, 0.8158], ["Y", 0.8722, 0.4479, 0.6944], ["Y", 0.2339, 0.6179, 0.8149], ["O", 0.6381, 0.4194, 0.714], ["O", 0.8215, 0.1553, 0.9604], ["Hf", 0.2384, 0.283, 0.8646], ["Hf", 0.0558, 0.2107, 0.6886], ["O", 0.2616, 0.2516, 0.7053], ["O", 0.9333, 0.773, 0.7817], ["N", 0.2271, 0.6854, 0.7635], ["Y", 0.2313, 0.4907, 0.7427], ["N", 0.8642, 0.9755, 0.9136], ["Y", 0.8345, 0.9637, 0.8635], ["O", 0.9852, 0.4833, 0.9615], ["Hf", 0.2555, 0.1474, 0.7453], ["O", 0.1687, 0.3193, 0.9634], ["O", 0.5118, 0.012, 0.6581], ["Hf", 0.3782, 0.0795, 0.8159], ["O", 0.3235, 0.149, 0.9623], ["O", 0.7484, 0.7323, 0.7219], ["O", 0.6987, 0.0576, 0.8817], ["Y", 0.6836, 0.5822, 0.8722], ["O", 0.1656, 0.3382, 0.6553], ["O", 0.246, 0.4183, 0.8306], ["O", 0.4506, 0.5417, 0.725], ["N", 0.5277, 0.1004, 0.7845], ["O", 0.0549, 0.9795, 0.7296], ["N", 0.6226, 0.5752, 0.797], ["Y", 0.1424, 0.9993, 0.9301], ["O", 0.0173, 0.5879, 0.8256], ["O", 0.9788, 0.9562, 0.9647], ["Y", 0.3194, 0.8648, 0.686], ["O", 0.0599, 0.0903, 0.8481], ["O", 0.3511, 0.6902, 0.6598], ["O", 0.8159, 0.6595, 0.6571], ["O", 0.3529, 0.1703, 0.6564], ["O", 0.6822, 0.8696, 0.6579], ["Hf", 0.689, 0.0521, 0.6886], ["N", 0.8865, 0.7542, 0.8444], ["O", 0.1805, 0.3951, 0.8951], ["N", 0.4602, 0.315, 0.7607], ["O", 0.3927, 0.5866, 0.7866], ["Y", 0.0246, 0.3208, 0.9312], ["O", 0.9964, 0.5029, 0.656], ["Hf", 0.3793, 0.3968, 0.7973], ["Y", 0.6994, 0.2687, 0.8713], ["O", 0.8272, 0.9338, 0.8075], ["O", 0.4885, 0.4955, 0.9629], ["O", 0.6248, 0.8384, 0.7648], ["Hf", 0.8321, 0.5785, 0.8087], ["O", 0.0446, 0.3669, 0.712], ["O", 0.6903, 0.1982, 0.717], ["Hf", 0.6978, 0.9937, 0.9291], ["O", 0.517, 0.8744, 0.7096], ["Hf", 0.3322, 0.8384, 0.9395], ["Y", 0.0722, 0.7285, 0.8688], ["Y", 0.4523, 0.3343, 0.9303], ["O", 0.0102, 0.0264, 0.6584], ["O", 0.0096, 0.6775, 0.7103], ["O", 0.3163, 0.6643, 0.9607], ["O", 0.8485, 0.1841, 0.6583], ["Hf", 0.4735, 0.3385, 0.6824], ["O", 0.8243, 0.644, 0.9658], ["O", 0.2027, 0.2916, 0.7678], ["O", 0.1732, 0.8412, 0.9647], ["O", 0.3182, 0.9846, 0.7292], ["O", 0.8838, 0.3746, 0.9044], ["O", 0.4894, 0.0786, 0.8542], ["O", 0.1973, 0.9076, 0.836], ["Hf", 0.8285, 0.4903, 0.9325], ["O", 0.4945, 0.502, 0.6573], ["O", 0.6473, 0.3899, 0.9038], ["O", 0.4422, 0.4462, 0.8791], ["Hf", 0.4842, 0.8899, 0.8609], ["O", 0.3686, 0.2526, 0.83], ["Y", 0.4513, 0.8869, 0.76], ["Hf", 0.0231, 0.9234, 0.8173], ["Hf", 0.6196, 0.2624, 0.7545], ["O", 0.488, 0.8471, 0.91], ["O", 0.5027, 0.9953, 0.962], ["Hf", 0.8011, 0.7747, 0.9343], ["O", 0.6613, 0.344, 0.9619], ["O", 0.6038, 0.7791, 0.8547], ["O", 0.2289, 0.8735, 0.9063], ["O", 0.1519, 0.8482, 0.657], ["O", 0.6543, 0.3427, 0.6587], ["O", 0.6703, 0.8425, 0.9625], ["Hf", 0.6213, 0.5477, 0.7477], ["Y", 0.104, 0.7928, 0.751], ["N", 0.8953, 0.6809, 0.908], ["Y", 0.3919, 0.6002, 0.8978], ["Y", 0.848, 0.9289, 0.7518], ["O", 0.72, 0.4333, 0.8415]]}, "structure_after_r2scan": {"lattice_angstrom": [[9.228, 5.328, 0.0], [-9.228, 5.328, 0.0], [0.0, 0.0, 44.206]], "sites_fractional": [["Si", 0.0021, 0.5058, 0.62], ["Si", 0.166, 0.839, 0.6199], ["Si", 0.0048, 0.009, 0.6205], ["Si", 0.1681, 0.338, 0.6189], ["Si", 0.3381, 0.6722, 0.6217], ["Si", 0.3377, 0.1717, 0.6198], ["Si", 0.5004, 0.5036, 0.6185], ["Si", 0.6727, 0.8467, 0.6196], ["Si", 0.5023, 0.0052, 0.6208], ["Si", 0.6673, 0.3394, 0.6213], ["Si", 0.8301, 0.669, 0.6205], ["Si", 0.8393, 0.1765, 0.6202], ["C", 0.1708, 0.6729, 0.6067], ["C", 0.3356, 0.0039, 0.6062], ["C", 0.1708, 0.1714, 0.6056], ["C", 0.3349, 0.5053, 0.606], ["C", 0.5024, 0.8391, 0.6061], ["C", 0.5027, 0.3386, 0.6053], ["C", 0.6663, 0.6736, 0.6062], ["C", 0.8392, 0.0094, 0.6058], ["C", 0.669, 0.1722, 0.6071], ["C", 0.8335, 0.5041, 0.6061], ["C", 0.9987, 0.8377, 0.6064], ["C", 0.0026, 0.3394, 0.6052], ["Si", 0.1678, 0.6677, 0.5636], ["Si", 0.3338, 0.0004, 0.5633], ["Si", 0.1672, 0.167, 0.5631], ["Si", 0.3334, 0.5011, 0.5631], ["Si", 0.4999, 0.8341, 0.5633], ["Si", 0.5006, 0.3341, 0.5629], ["Si", 0.6665, 0.6679, 0.5632], ["Si", 0.8346, 0.0018, 0.5631], ["Si", 0.6671, 0.1677, 0.5636], ["Si", 0.8329, 0.5004, 0.5634], ["Si", 0.9995, 0.8339, 0.5634], ["Si", 1.0, 0.334, 0.5629], ["C", 0.1667, 0.5, 0.5488], ["C", 0.3333, 0.8333, 0.5488], ["C", 0.1667, 1.0, 0.5488], ["C", 0.3333, 0.3333, 0.5488], ["C", 0.5, 0.6667, 0.5488], ["C", 0.5, 0.1667, 0.5488], ["C", 0.6667, 0.5, 0.5488], ["C", 0.8333, 0.8333, 0.5488], ["C", 0.6667, 1.0, 0.5488], ["C", 0.8333, 0.3333, 0.5488], ["C", 0.0, 0.6667, 0.5488], ["C", 0.0, 0.1667, 0.5488], ["Si", 0.1667, 0.5, 0.506], ["Si", 0.3333, 0.8333, 0.506], ["Si", 0.1667, 1.0, 0.506], ["Si", 0.3333, 0.3333, 0.506], ["Si", 0.5, 0.6667, 0.506], ["Si", 0.5, 0.1667, 0.506], ["Si", 0.6667, 0.5, 0.506], ["Si", 0.8333, 0.8333, 0.506], ["Si", 0.6667, 1.0, 0.506], ["Si", 0.8333, 0.3333, 0.506], ["Si", 0.0, 0.6667, 0.506], ["Si", 0.0, 0.1667, 0.506], ["C", 0.1667, 0.6667, 0.4917], ["C", 0.3333, 0.0, 0.4917], ["C", 0.1667, 0.1667, 0.4917], ["C", 0.3333, 0.5, 0.4917], ["C", 0.5, 0.8333, 0.4917], ["C", 0.5, 0.3333, 0.4917], ["C", 0.6667, 0.6667, 0.4917], ["C", 0.8333, 0.0, 0.4917], ["C", 0.6667, 0.1667, 0.4917], ["C", 0.8333, 0.5, 0.4917], ["C", 0.0, 0.8333, 0.4917], ["C", 0.0, 0.3333, 0.4917], ["Si", 0.1667, 0.6667, 0.449], ["Si", 0.3333, 0.0, 0.449], ["Si", 0.1667, 0.1667, 0.449], ["Si", 0.3333, 0.5, 0.449], ["Si", 0.5, 0.8333, 0.449], ["Si", 0.5, 0.3333, 0.449], ["Si", 0.6667, 0.6667, 0.449], ["Si", 0.8333, 0.0, 0.449], ["Si", 0.6667, 0.1667, 0.449], ["Si", 0.8333, 0.5, 0.449], ["Si", 0.0, 0.8333, 0.449], ["Si", 0.0, 0.3333, 0.449], ["C", 1.0, 0.5, 0.4349], ["C", 0.1667, 0.8333, 0.4349], ["C", 0.0, 0.0, 0.4349], ["C", 0.1667, 0.3333, 0.4349], ["C", 0.3333, 0.6667, 0.4349], ["C", 0.3333, 0.1667, 0.4349], ["C", 0.5, 0.5, 0.4349], ["C", 0.6667, 0.8333, 0.4349], ["C", 0.5, 1.0, 0.4349], ["C", 0.6667, 0.3333, 0.4349], ["C", 0.8333, 0.6667, 0.4349], ["C", 0.8333, 0.1667, 0.4349], ["Si", 1.0, 0.5, 0.3921], ["Si", 0.1667, 0.8333, 0.3921], ["Si", 0.0, 0.0, 0.3921], ["Si", 0.1667, 0.3333, 0.3921], ["Si", 0.3333, 0.6667, 0.3921], ["Si", 0.3333, 0.1667, 0.3921], ["Si", 0.5, 0.5, 0.3921], ["Si", 0.6667, 0.8333, 0.3921], ["Si", 0.5, 1.0, 0.3921], ["Si", 0.6667, 0.3333, 0.3921], ["Si", 0.8333, 0.6667, 0.3921], ["Si", 0.8333, 0.1667, 0.3921], ["C", 0.1667, 0.6667, 0.3778], ["C", 0.3333, 0.0, 0.3778], ["C", 0.1667, 0.1667, 0.3778], ["C", 0.3333, 0.5, 0.3778], ["C", 0.5, 0.8333, 0.3778], ["C", 0.5, 0.3333, 0.3778], ["C", 0.6667, 0.6667, 0.3778], ["C", 0.8333, 0.0, 0.3778], ["C", 0.6667, 0.1667, 0.3778], ["C", 0.8333, 0.5, 0.3778], ["C", 0.0, 0.8333, 0.3778], ["C", 0.0, 0.3333, 0.3778], ["H", 0.1667, 0.6667, 0.3536], ["H", 0.3333, 0.0, 0.3536], ["H", 0.1667, 0.1667, 0.3536], ["H", 0.3333, 0.5, 0.3536], ["H", 0.5, 0.8333, 0.3536], ["H", 0.5, 0.3333, 0.3536], ["H", 0.6667, 0.6667, 0.3536], ["H", 0.8333, 0.0, 0.3536], ["H", 0.6667, 0.1667, 0.3536], ["H", 0.8333, 0.5, 0.3536], ["H", 0.0, 0.8333, 0.3536], ["H", 0.0, 0.3333, 0.3536], ["Si", 0.9965, 0.4915, 0.9991], ["Si", 0.1635, 0.8281, 0.0015], ["Si", 0.9961, 0.9887, 0.0011], ["Si", 0.1651, 0.3261, 0.9993], ["Si", 0.3282, 0.6592, 0.9992], ["Si", 0.3284, 0.158, 0.9997], ["Si", 0.4944, 0.4951, 0.9978], ["Si", 0.6657, 0.8288, 0.0002], ["Si", 0.4995, 0.9972, 0.9999], ["Si", 0.6643, 0.3308, 0.999], ["Si", 0.8301, 0.6568, 0.0025], ["Si", 0.8291, 0.1593, 0.9987], ["C", 0.1631, 0.6599, 0.0136], ["C", 0.3328, 0.9952, 0.0145], ["C", 0.1633, 0.1593, 0.014], ["C", 0.3307, 0.4957, 0.0135], ["C", 0.4971, 0.8282, 0.0131], ["C", 0.4962, 0.3291, 0.0128], ["C", 0.6625, 0.6608, 0.0137], ["C", 0.8311, 0.9957, 0.014], ["C", 0.6651, 0.1637, 0.013], ["C", 0.8315, 0.4919, 0.0148], ["C", 0.9969, 0.8248, 0.0157], ["C", 0.9968, 0.3259, 0.0131], ["Si", 0.1657, 0.665, 0.0567], ["Si", 0.3336, 0.9995, 0.0571], ["Si", 0.1661, 0.1655, 0.0567], ["Si", 0.3331, 0.4995, 0.0565], ["Si", 0.4992, 0.8323, 0.0566], ["Si", 0.4993, 0.3329, 0.0562], ["Si", 0.6652, 0.6654, 0.0568], ["Si", 0.8331, 0.9998, 0.0568], ["Si", 0.6665, 0.1664, 0.0565], ["Si", 0.8332, 0.4982, 0.0571], ["Si", 0.9997, 0.8319, 0.0577], ["Si", 0.9991, 0.3317, 0.0564], ["C", 0.1667, 0.5, 0.0711], ["C", 0.3333, 0.8333, 0.0711], ["C", 0.1667, 1.0, 0.0711], ["C", 0.3333, 0.3333, 0.0711], ["C", 0.5, 0.6667, 0.0711], ["C", 0.5, 0.1667, 0.0711], ["C", 0.6667, 0.5, 0.0711], ["C", 0.8333, 0.8333, 0.0711], ["C", 0.6667, 1.0, 0.0711], ["C", 0.8333, 0.3333, 0.0711], ["C", 0.0, 0.6667, 0.0711], ["C", 0.0, 0.1667, 0.0711], ["Si", 0.1667, 0.5, 0.1139], ["Si", 0.3333, 0.8333, 0.1139], ["Si", 0.1667, 1.0, 0.1139], ["Si", 0.3333, 0.3333, 0.1139], ["Si", 0.5, 0.6667, 0.1139], ["Si", 0.5, 0.1667, 0.1139], ["Si", 0.6667, 0.5, 0.1139], ["Si", 0.8333, 0.8333, 0.1139], ["Si", 0.6667, 1.0, 0.1139], ["Si", 0.8333, 0.3333, 0.1139], ["Si", 0.0, 0.6667, 0.1139], ["Si", 0.0, 0.1667, 0.1139], ["C", 0.1667, 0.6667, 0.1282], ["C", 0.3333, 0.0, 0.1282], ["C", 0.1667, 0.1667, 0.1282], ["C", 0.3333, 0.5, 0.1282], ["C", 0.5, 0.8333, 0.1282], ["C", 0.5, 0.3333, 0.1282], ["C", 0.6667, 0.6667, 0.1282], ["C", 0.8333, 0.0, 0.1282], ["C", 0.6667, 0.1667, 0.1282], ["C", 0.8333, 0.5, 0.1282], ["C", 0.0, 0.8333, 0.1282], ["C", 0.0, 0.3333, 0.1282], ["Si", 0.1667, 0.6667, 0.1709], ["Si", 0.3333, 0.0, 0.1709], ["Si", 0.1667, 0.1667, 0.1709], ["Si", 0.3333, 0.5, 0.1709], ["Si", 0.5, 0.8333, 0.1709], ["Si", 0.5, 0.3333, 0.1709], ["Si", 0.6667, 0.6667, 0.1709], ["Si", 0.8333, 0.0, 0.1709], ["Si", 0.6667, 0.1667, 0.1709], ["Si", 0.8333, 0.5, 0.1709], ["Si", 0.0, 0.8333, 0.1709], ["Si", 0.0, 0.3333, 0.1709], ["C", 1.0, 0.5, 0.185], ["C", 0.1667, 0.8333, 0.185], ["C", 0.0, 0.0, 0.185], ["C", 0.1667, 0.3333, 0.185], ["C", 0.3333, 0.6667, 0.185], ["C", 0.3333, 0.1667, 0.185], ["C", 0.5, 0.5, 0.185], ["C", 0.6667, 0.8333, 0.185], ["C", 0.5, 1.0, 0.185], ["C", 0.6667, 0.3333, 0.185], ["C", 0.8333, 0.6667, 0.185], ["C", 0.8333, 0.1667, 0.185], ["Si", 1.0, 0.5, 0.2278], ["Si", 0.1667, 0.8333, 0.2278], ["Si", 0.0, 0.0, 0.2278], ["Si", 0.1667, 0.3333, 0.2278], ["Si", 0.3333, 0.6667, 0.2278], ["Si", 0.3333, 0.1667, 0.2278], ["Si", 0.5, 0.5, 0.2278], ["Si", 0.6667, 0.8333, 0.2278], ["Si", 0.5, 1.0, 0.2278], ["Si", 0.6667, 0.3333, 0.2278], ["Si", 0.8333, 0.6667, 0.2278], ["Si", 0.8333, 0.1667, 0.2278], ["C", 0.1667, 0.6667, 0.2421], ["C", 0.3333, 0.0, 0.2421], ["C", 0.1667, 0.1667, 0.2421], ["C", 0.3333, 0.5, 0.2421], ["C", 0.5, 0.8333, 0.2421], ["C", 0.5, 0.3333, 0.2421], ["C", 0.6667, 0.6667, 0.2421], ["C", 0.8333, 0.0, 0.2421], ["C", 0.6667, 0.1667, 0.2421], ["C", 0.8333, 0.5, 0.2421], ["C", 0.0, 0.8333, 0.2421], ["C", 0.0, 0.3333, 0.2421], ["H", 0.1667, 0.6667, 0.2663], ["H", 0.3333, 0.0, 0.2663], ["H", 0.1667, 0.1667, 0.2663], ["H", 0.3333, 0.5, 0.2663], ["H", 0.5, 0.8333, 0.2663], ["H", 0.5, 0.3333, 0.2663], ["H", 0.6667, 0.6667, 0.2663], ["H", 0.8333, 0.0, 0.2663], ["H", 0.6667, 0.1667, 0.2663], ["H", 0.8333, 0.5, 0.2663], ["H", 0.0, 0.8333, 0.2663], ["H", 0.0, 0.3333, 0.2663], ["Y", 0.9696, 0.8248, 0.6865], ["O", 0.7861, 0.4576, 0.769], ["Y", 0.5629, 0.6953, 0.6869], ["O", 0.6469, 0.6977, 0.9116], ["O", 0.2137, 0.0219, 0.7857], ["O", 0.2895, 0.7009, 0.8633], ["Hf", 0.6231, 0.756, 0.8056], ["O", 0.2871, 0.1737, 0.9013], ["O", 0.8575, 0.0439, 0.7093], ["O", 0.464, 0.8184, 0.8149], ["Y", 0.8846, 0.4389, 0.6954], ["Y", 0.2454, 0.6085, 0.8137], ["O", 0.6594, 0.4207, 0.7142], ["O", 0.8168, 0.1458, 0.9605], ["Hf", 0.2619, 0.2931, 0.8668], ["Hf", 0.0599, 0.2027, 0.6885], ["O", 0.2603, 0.2463, 0.7065], ["O", 0.9441, 0.7731, 0.7821], ["N", 0.2424, 0.6785, 0.7609], ["Y", 0.2488, 0.4784, 0.7412], ["N", 0.8896, 0.9909, 0.9145], ["Y", 0.851, 0.9692, 0.8638], ["O", 0.988, 0.4781, 0.9616], ["Hf", 0.2653, 0.1392, 0.7454], ["O", 0.1697, 0.3245, 0.9628], ["O", 0.506, 0.0032, 0.6587], ["Hf", 0.3911, 0.0767, 0.8174], ["O", 0.3218, 0.1439, 0.9626], ["O", 0.7636, 0.7297, 0.7218], ["O", 0.7064, 0.0525, 0.8846], ["Y", 0.6923, 0.5857, 0.873], ["O", 0.1639, 0.3332, 0.6555], ["O", 0.2736, 0.4222, 0.8318], ["O", 0.4677, 0.5222, 0.7205], ["N", 0.5383, 0.0956, 0.7853], ["O", 0.0645, 0.9723, 0.7294], ["N", 0.6326, 0.5704, 0.7973], ["Y", 0.1489, 0.9995, 0.9288], ["O", 0.0303, 0.5876, 0.8234], ["O", 0.9881, 0.9572, 0.9651], ["Y", 0.3119, 0.834, 0.6872], ["O", 0.0768, 0.0985, 0.8492], ["O", 0.3568, 0.6825, 0.6592], ["O", 0.8144, 0.668, 0.6572], ["O", 0.3568, 0.1826, 0.6566], ["O", 0.6841, 0.8728, 0.6567], ["Hf", 0.6875, 0.0452, 0.6878], ["N", 0.8977, 0.7556, 0.8444], ["O", 0.1924, 0.3876, 0.8978], ["N", 0.4723, 0.3102, 0.7597], ["O", 0.3996, 0.5706, 0.7834], ["Y", 0.0172, 0.2939, 0.9292], ["O", 0.0002, 0.5054, 0.6561], ["Hf", 0.3948, 0.3909, 0.7974], ["Y", 0.7079, 0.264, 0.871], ["O", 0.8415, 0.9383, 0.8069], ["O", 0.4837, 0.4926, 0.9602], ["O", 0.636, 0.8286, 0.764], ["Hf", 0.8433, 0.5798, 0.8094], ["O", 0.0489, 0.3595, 0.7124], ["O", 0.693, 0.1883, 0.7177], ["Hf", 0.7021, 0.9818, 0.929], ["O", 0.522, 0.8619, 0.709], ["Hf", 0.3345, 0.8371, 0.939], ["Y", 0.0853, 0.7251, 0.8674], ["Y", 0.4691, 0.3145, 0.9309], ["O", 0.0121, 0.022, 0.6581], ["O", 0.0328, 0.6777, 0.7093], ["O", 0.3222, 0.6618, 0.961], ["O", 0.8458, 0.183, 0.6582], ["Hf", 0.4832, 0.3433, 0.6837], ["O", 0.8237, 0.6395, 0.9657], ["O", 0.2132, 0.2815, 0.7686], ["O", 0.1744, 0.8358, 0.9643], ["O", 0.3249, 0.9738, 0.7299], ["O", 0.8998, 0.3787, 0.9033], ["O", 0.5038, 0.0621, 0.8536], ["O", 0.2059, 0.9076, 0.8362], ["Hf", 0.8415, 0.4894, 0.932], ["O", 0.4984, 0.499, 0.6569], ["O", 0.6619, 0.3871, 0.9037], ["O", 0.4569, 0.4491, 0.8877], ["Hf", 0.4876, 0.866, 0.8612], ["O", 0.3932, 0.2553, 0.8322], ["Y", 0.4633, 0.8818, 0.7593], ["Hf", 0.0351, 0.9267, 0.8173], ["Hf", 0.6319, 0.2575, 0.7555], ["O", 0.4846, 0.8266, 0.911], ["O", 0.5026, 0.9937, 0.9615], ["Hf", 0.825, 0.7829, 0.9348], ["O", 0.6666, 0.3421, 0.9617], ["O", 0.6274, 0.784, 0.8534], ["O", 0.2383, 0.8751, 0.9059], ["O", 0.1617, 0.8482, 0.657], ["O", 0.6554, 0.3426, 0.6587], ["O", 0.6738, 0.8331, 0.9627], ["Hf", 0.6372, 0.5444, 0.747], ["Y", 0.1146, 0.7848, 0.7517], ["N", 0.9076, 0.6818, 0.9083], ["Y", 0.4089, 0.5789, 0.9191], ["Y", 0.8604, 0.9293, 0.7511], ["O", 0.7351, 0.4366, 0.843]]}, "definitions": "The barrier for holes is the channel's valence edge less the insulator's, and that for electrons is the insulator's conduction edge less the channel's. By our own rule, the glass's valence edge passes over one filled level for every 20 anions, which in oxides usually puts it 0.2 to 0.7 eV under the highest, and with nitrogen can put it further. Its conduction edge passes over up to as many empty levels that are spread over fewer than ten atoms.", "run_times": ["r²SCAN and HSE06 on the channel's crystal (8 atoms): 8 s on 16 vCPUs (Intel Xeon).", "melt, quench and vibrations of the glass with PET-MAD, 6 runs (96 atoms): 2,187 to 2,296 s each on 4 vCPUs (AMD EPYC).", "r²SCAN relaxation of the glass in the DFT code, 6 runs (96 atoms): 299 to 790 s each on 16 vCPUs (AMD EPYC).", "levels of the glass in the DFT code, once with HSE06 and twice with dielectric-dependent PBE0, 6 runs (96 atoms): 404 to 632 s each on 16 vCPUs (AMD EPYC, Intel Xeon).", "melt and quench of the insulator on the channel with PET-MAD, 10 runs (270 atoms): 1,047 to 4,029 s each on 16 vCPUs (AMD EPYC).", "r²SCAN relaxation of the stack in the DFT code, 10 runs (366 atoms): 228 to 447 s each on 16 vCPUs (AMD EPYC, Intel Xeon)."]}